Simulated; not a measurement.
{"step": "AlBr* + H* → Al* + HBr*", "face": "Al₃Sc(111)", "about": "Part of a network of reactions for the thermal atomic layer deposition of Al3Sc on itself. The slab was cut from the crystal at rev-vdW-DF2's lattice (a = 4.094 Å), and is 7.3 Å thick, with its lowest 50% of atoms held and Al and Sc outermost. In rev-vdW-DF2 it had the lowest surface energy of 9 endings of 5 low-index faces that aren't polar, each in its smallest cell, at chemical potentials midway between those of the film's equilibria with its two neighbouring solids. In rev-vdW-DF2's tests of this slab with Cl, CO and an adatom, a finer k-mesh than the energies' moved an energy of adsorption by up to 0.03 eV (2.3%), a wider cell (where the site was the same) by 0.04 eV (2.8%), and more held layers by 0.11 eV (7.6%), where the percentages are of those energies' mean size.", "method": "Plane-wave PAW DFT in our DFT code. rev-vdW-DF2 made the structures and vibrations, from starts that learned potentials proposed, and r²SCAN+rVV10, optB88-vdW and RPBE are single points on those structures. optB88-vdW is close kin to rev-vdW-DF2, so their agreement shows little, and RPBE has no dispersion, so it binds large fragments too weakly. A star marks what is adsorbed. Each fragment is alone in its cell on a clean face, where a film that grows is crowded and rough. Energies are electronic, with no zero-point energy unless they say so. The slab is Al48Sc16, with its lowest 32 atoms held, in a cell of 1.16 nm² by 25 Å, with a dipole correction. Its k-mesh is 2×2 shifted for structures and 3×3 shifted for energies, which are extrapolated from a Gaussian smearing of 0.2 eV. Each energy had a search for lower electronic states. rev-vdW-DF2's also tested for a magnet, and the other methods have spin only where it found one. Wavenumbers are with the slab held still, so by the reduced mass the stretch of a bond to one of its atoms is too low, by up to about half where that atom is much the lighter. Reactants and products are each at their lowest found, and apart, from runs that aren't among those timed here. Atoms count as bonded within 1.22 times the sum of their covalent radii plus 0.1 Å, and hollows of different stacking aren't told apart.", "search": "The learned potential PET-MAD began 36 scans and 80 guesses with the bonds half made, and refined the lowest. Another learned potential climbed from 32 copies of the lowest tops. DFT tried 3 of the lowest paths, and a lower one may exist. Moves between sites and conformers are taken to be faster than the step. One calculator jumped between all these structures, which is the likely cause of any warning on its trajectory's energy.", "known_errors": ["Against 15 barriers of small molecules on Ru, Rh, Ir and NiAl, derived from measurements (three are those of functionals that match molecular beams, one of them RPBE), the mean absolute error was 0.41 eV (46% of the mean size) in rev-vdW-DF2, 0.50 (55%) in r²SCAN+rVV10, 0.35 (39%) in optB88-vdW and 0.16 (18%) in RPBE. On average rev-vdW-DF2 put the 7 from the gas 0.56 eV (77%) too low, the 5 splittings on the surface 0.29 eV (31%) too low and the 3 recombinations 0.28 eV (22%) too high. In rev-vdW-DF2, 29 differences between them of over 0.2 eV (0.87 on average) were 58% off, and 86% had the right sign. So rev-vdW-DF2 missed our pass mark (0.2 eV and 25%, with differences under 50% off and 85% right in sign). RPBE met it. Trends between faces are barely tested. No measured case had a halogen, a precursor or a large ligand, or was on Mo or a silicide.", "In all 26 whole reactions that were checked against tabulated enthalpies (of metal halides, carbonyls and RuO₄), all four methods put the way from the gaseous precursor to the film too far uphill, by a mean 1.6 to 1.9 eV a molecule (47% to 57% of the mean size). Their spread doesn't show this error, and how it's shared among the steps is unknown.", "A random 162 steps were searched again on PET-MAD alone, about three times as hard and from another seed. In rev-vdW-DF2 its top was over 0.1 eV lower (about 14% of a typical barrier) in 24, and that much higher in 11. Only 10 of the lower ones were converged saddles that lead to the products, and those were at most 0.5 eV lower.", "As a test of the program alone, VASP made r²SCAN+rVV10 single points on the same structures for 1099 steps of smaller fragments without spin. Its barriers differed from our DFT code's by a mean 0.004 eV (0.6% of their mean size), and by at most 0.03."], "outcome": "On the lowest proposed path DFT couldn't converge this step's saddle, so the barrier is only an estimate, which may be too high or too low. The top is no stationary point: DFT relaxed it with its reacting coordinates held where PET-MAD's path was highest, and with springs on any other bond within the adsorbate that was about to part. ", "reaction_energy_eV": {"rev-vdW-DF2": 1.73, "r²SCAN+rVV10": 1.93, "optB88-vdW": 1.77, "RPBE": 1.87, "range": "0.20 eV, 11% of their mean size (0.20 eV without RPBE)", "signs": "agree"}, "in_rev-vdW-DF2": {"apart": {"AlBr*": "Al to 3 Al", "H*": "H to 2 Al and 1 Sc", "Al*": "Al to 3 Al", "HBr*": "Br to 1 Sc"}, "at_the_top": {"bonds_to_the_slab_Å": {"Al1–Al(s)": [2.56, 2.61, 2.63], "Br2–Sc(s)": [2.97]}, "own_bonds_Å": {"Br2–H3": 1.49}, "bader_charge_e": -0.22, "bader_charges_e": {"Al1": 0.08, "Br2": -0.29, "H3": -0.0}, "work_function_eV": {"clean": 4.43, "with_it": 4.45}, "d_band_centre_of_the_bonded_atoms_when_clean_eV": 1.95, "largest_move_of_a_slab_atom_Å": 0.32, "wavenumbers_cm-1": "426i 42i 32 57 169 189 217 317 1670", "structure_Å": "Al1 0.00 0.00 1.63; Br2 -3.63 -2.13 2.89; H3 -3.88 -3.08 1.76; Al(s) -0.19 -1.95 -0.10; Al(s) -1.80 0.87 -0.07; Al(s) 1.54 0.93 -0.19; Sc(s) -3.08 -1.75 -0.01"}}, "notes": ["In rev-vdW-DF2, r²SCAN+rVV10, optB88-vdW, RPBE the top lies below the reactants or the products, so the barrier is only the rise to the higher of those."], "run_times": ["a search for a fragment's poses with the learned potential PET-MAD (66 atoms): 170 s on 16 vCPUs (AMD EPYC).", "a search for a step's saddles with the learned potential PET-MAD (67 atoms): 1,977 s on 16 vCPUs (AMD EPYC).", "rev-vdW-DF2 search for a saddle and its ends in our DFT code, with the learned potential PET-MAD choosing the steps, 2 runs (67 atoms): 109 to 697 s each on 16 vCPUs (AMD EPYC).", "rev-vdW-DF2 relaxation of a slab in our DFT code (64 atoms): 17 s on 16 vCPUs (AMD EPYC).", "rev-vdW-DF2 single point on a slab in our DFT code, with a search for lower electronic states, 3 runs (64 to 67 atoms): 14 to 118 s each on 16 vCPUs (AMD EPYC).", "r²SCAN+rVV10 single point on a slab in our DFT code, with a search for lower electronic states, 2 runs (64 to 67 atoms): 59 to 102 s each on 16 vCPUs (AMD EPYC).", "optB88-vdW single point on a slab in our DFT code, with a search for lower electronic states, 2 runs (64 to 67 atoms): 23 to 34 s each on 16 vCPUs (AMD EPYC).", "RPBE single point on a slab in our DFT code, with a search for lower electronic states, 2 runs (64 to 67 atoms): 12 to 15 s each on 16 vCPUs (AMD EPYC).", "searches for saddles and their ends with a learned potential, and not DFT (67 atoms): 33 s on one shared H100.", "rev-vdW-DF2 force constants of an adsorbate by finite differences in our DFT code (67 atoms): 191 s on 16 vCPUs (AMD EPYC)."]}